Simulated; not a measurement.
{"formula": "GdFe2", "space_group": "Fd-3m", "property": "Mössbauer parameters", "of": {"nucleus": "155Gd"}, "method": {"name": "r²SCAN", "program": "dft", "known_error": "In our tests its isomer shifts missed 17 measured ones by 0.02 mm/s on average, of a range of 0.7."}, "notes": ["The parameters are for atoms at rest. Velocities are for the γ ray of 86.5 keV.", "The isomer shift is against a source in SmPd₃, from the density at the nucleus by a straight line that is fitted to the measured shifts of 17 sites. Thirteen of those sites are in closely related silicides, and none is in an oxide.", "The remaining notes are on the crystal's structure and ground state.", "r²SCAN puts the magnetic metals Cr, Fe and Co too low in energy beside many of their compounds, so one that has been made can seem unstable, most of all where that element is among its competing phases.", "r²SCAN can give a metal moments that are too large, or that the real one lacks, and can choose the wrong order."], "values": {"sites": {"Gd": {"isomer_shift_mm_per_s": 0.06, "quadrupole_coupling_mm_per_s": 0}}}, "structure": {"origin_choice": 2, "cell": {"a": 7.383}, "sites": [["Gd", "8a", 0.125, 0.125, 0.125], ["Fe", "16d", 0.5, 0.5, 0.5]], "relaxed_in": "r²SCAN", "starting_structure": "a calculated one from the Materials Project"}, "ground_state": {"method": "r²SCAN", "program": "dft", "energy_above_hull_meV_per_atom": 8, "magnetic_order": "ferrimagnetic"}, "notes_on_the_results": {"notes": ["No hyperfine field is given, since in our tests at Eu and Gd its contact part was 3 to 8 times the whole measured field."]}, "run_times": {"this_property": ["r²SCAN single point with electric field gradients (6 atoms, 16×16×16 k-mesh, spin-polarised): 63 s on 16 vCPUs (Intel Xeon).", "r²SCAN single point with electric field gradients (6 atoms, 12×12×12 k-mesh, spin-polarised): 40 s on 4 vCPUs (AMD EPYC).", "Together these used 19 vCPU-minutes."]}}